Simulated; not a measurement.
{"formula": "Mg6ZrO8", "space_group": "Fm-3m", "property": "spin–orbit splittings at the band edges", "method": {"name": "r²SCAN with spin–orbit coupling", "program": "dft", "known_error": "In our tests on 11 semiconductors with no atom heavier than tellurium, r²SCAN's split-off energies were typically 5% under the measured ones (in Carrier and Wei, arXiv:cond-mat/0403409), while its gaps are usually too narrow, and its spin splittings have had only one test against measurement (Sakano et al., arXiv:1205.3005)."}, "notes": ["The bands, and so the gap, were made self-consistent with spin–orbit coupling, with no atom moved.", "The crystal has an inversion, which with time reversal keeps every level twofold, so no band's spins are split.", "The remaining notes are on the crystal's structure and ground state.", "The gap in r²SCAN is typically 20 to 30% too narrow, by our tests."], "values": {"r²SCAN_gap_without_the_coupling_eV": 5.31, "r²SCAN_gap_with_the_coupling_eV": 5.3, "valence_top_at": "L", "conduction_bottom_at": "Γ", "valence_spin_splitting_meV": 0, "valence_spin_splitting_coefficient_α_eV_Å": 0, "conduction_spin_splitting_meV": 0, "conduction_spin_splitting_coefficient_α_eV_Å": 0}, "structure": {"cell": {"a": 8.577}, "sites": [["Mg", "24d", 0, 0.25, 0.25], ["Zr", "4a", 0, 0, 0], ["O", "8c", 0.25, 0.25, 0.25], ["O", "24e", 0.2404, 0, 0]], "relaxed_in": "r²SCAN", "starting_structure": "a guess, made by putting other elements into a structure that a learned potential had relaxed, and scaling its cell"}, "ground_state": {"method": "r²SCAN", "program": "dft", "energy_above_hull_meV_per_atom": 139, "magnetic_order": "none"}, "notes_on_the_results": {"notes": ["Without the coupling, neither edge is a threefold level that lies clear of the other bands, so no split-off energy is given."]}, "run_times": {"this_property": ["r²SCAN+SOC single point with band energies (15 atoms, 4×4×4 k-mesh, with a search for the band edges over many further k-points): 6 s on 16 vCPUs (AMD EPYC)."]}}